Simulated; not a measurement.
{"formula": "TbPO4", "space_group": "I4_1/amd", "property": "band gap", "method": {"name": "HSE06, without phonons or spin–orbit coupling", "program": "our DFT code"}, "notes": ["HSE06's band edges were sought on its k-mesh, at points where the ground state's bands lie at or near their edges, and where its own levels pointed to a narrower gap. So a place that symmetry doesn't fix is usually taken from those bands, and is only rough.", "Real 4f levels can lie within the gap, and absorb light below it.", "Coordinates of k are in the reciprocal axes of the conventional cell.", "The remaining notes are on the crystal's structure and ground state.", "Tb is calculated as trivalent, with its 4f electrons held in the core, so their moment and levels are left out. Its PAW file is pslibrary's, regenerated with an added f projector that was set by agreement with VASP."], "caution": "The crystal's structure or ground state is in some doubt; see the notes after the results.", "values": {"band_gap_eV": 7.88, "gap_type": "indirect", "valence_top_at": "Γ", "conduction_bottom_at": "near k = (0.33, 0.33, 0)", "least_direct_gap_eV": 7.97, "least_direct_gap_at": "Γ"}, "structure": {"origin_choice": 2, "cell": {"a": 6.925, "c": 6.044}, "sites": [["Tb", "4a", 0, 0.75, 0.125], ["P", "4b", 0, 0.25, 0.375], ["O", "16h", 0, 0.0757, 0.2164]], "relaxed_in": "r²SCAN", "starting_structure": "a measured one from the Crystallography Open Database"}, "ground_state": {"method": "r²SCAN", "program": "our DFT code", "energy_above_hull_meV_per_atom": 0, "band_gap_eV": 6.68, "magnetic_order_without_4f_moments": "none"}, "notes_on_the_results": {"notes": ["The remaining notes are on the crystal's structure and ground state.", "Only estimates put some other structures of this formula higher, so one may still be lower. They rest partly on a stored DFT result in VASP's r²SCAN, shifted by a fit to the scale of our DFT code's r²SCAN, and partly on a structure that a learned potential relaxed, and DFT didn't.", "Tb's filled 4f level can really lie above the anions' bands, and narrow the gap greatly. Tb₂O₃'s measured optical gap is 3.8 eV (quoted by Gillen et al., arXiv:1208.0503), while in our test HSE06 gave 5.1 with Tb's 4f shell frozen."], "on_the_method": {"known_error": "In our tests on 19 crystals other than halides to which it gave over 6 eV, HSE06 missed the measured gap, mostly an edge of absorption, by 0.65 eV on average, and was usually too narrow."}}, "run_times": {"this_property": ["Our DFT code, HSE06 single point with band energies (12 atoms, 32 k-points, bands at 2 k-points): 22 s on 16 vCPUs (AMD EPYC)."]}}